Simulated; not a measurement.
{"formula": "Sr3N2", "space_group": "R-3", "property": "band gap", "method": {"name": "HSE06, without phonons or spin–orbit coupling, but for the values that name the coupling", "program": "dft", "known_error": "In our tests on 27 semiconductors to which it gave under 1 eV, HSE06 missed the measured gap by 0.2 eV on average."}, "notes": ["The change that spin–orbit coupling makes to the gap is from HSE06 made self-consistent with it.", "Coordinates of k are in the reciprocal axes of the conventional cell."], "caution": "The crystal's structure or ground state is in some doubt; see the notes after the results.", "structure": {"cell": {"a": 6.622, "c": 18.857}, "sites": [["Sr", "18f", 0.0124, 0.3084, 0.0954], ["N", "3a", 0, 0, 0], ["N", "3b", 0, 0, 0.5], ["N", "6c", 0, 0, 0.1885]], "relaxed_in": "r²SCAN", "starting_structure": "a calculated one from the Alexandria database"}, "values": {"band_gap_eV": 0.39, "gap_type": "indirect", "valence_top_at": "zone-boundary point k = (0, 0.5, 1)", "conduction_bottom_at": "Γ", "least_direct_gap_eV": 0.49, "least_direct_gap_at": "Γ", "band_gap_with_spin_orbit_eV": 0.39, "least_direct_gap_with_spin_orbit_eV": 0.47}, "ground_state": {"method": "r²SCAN", "program": "dft", "energy_above_hull_meV_per_atom": 49, "band_gap_eV": 0.0, "magnetic_order": "none"}, "notes_on_the_results": {"notes": ["The remaining notes are on the crystal's structure and ground state.", "Another structure of this formula, one from the Materials Project in space group Ia-3, lies 29 meV per atom below the crystal.", "The ground state's bands, in r²SCAN, touch or overlap only slightly, and that functional can close a real gap."]}, "run_times": {"this_property": ["HSE06 single point (10 atoms, 4×4×4 k-mesh): 13 s on 16 vCPUs (AMD EPYC).", "HSE06 single point with band energies, 3 runs (10 atoms): from 11 s (50 k-points, bands at 2 k-points) to 22 s (50 k-points, bands at 3 k-points) on 16 vCPUs (AMD EPYC), summing to 53 s.", "r²SCAN+SOC single point with band energies (10 atoms, 5×5×5 k-mesh, with a search for the band edges over many further k-points): 12 s on 16 vCPUs (AMD EPYC).", "HSE06+SOC single point with band energies, 2 runs (10 atoms, 50 k-points): 45 s (bands at 1 k-point) and 3.2 min (bands at 3 k-points) on 16 vCPUs.", "Together these used 84 vCPU-minutes."]}}